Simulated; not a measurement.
{"material": "amorphous SiO₂/largely crystalline HfO₂ with an oxide layer of 50% Hg and 50% Sc", "family": "dipole layers between amorphous silica and largely crystalline hafnia", "design": {"dopant": "Sc", "codopant": "Hg", "share": 50}, "added_cations_1e14_per_cm2": {"Hg": 3.63, "Sc": 3.63}, "method": "Learned potentials made this structure. NEP89 quenched the two films, and PET-MAD relaxed them, and then, with every mass set to 25 u, melted the middle of the stack at 5000 K, held it at 3200 K for 4.5 ps, cooled it to 1400 K in 9 ps and then to 100 K, and relaxed it. r²SCAN at 500 eV (PAW, Γ point, dipole correction) then relaxed it for up to 12 steps, towards 0.12 eV/Å. Atoms tagged 0 stayed where the potentials put them, and those tagged 2 moved as one body. The undoped stacks' and crystalline oxides' values were calculated beforehand in the DFT code, with the same PAW files. A threshold shift is the vacuum step of a blank, which is the same stack with a layer of HfO₂, less this stack's.", "check_against_measurements": "This method missed its check: for six elements, differences between mean shifts were 0.32 V off, where 0.25 was allowed and predicting no change gives 0.44. That supports a large change's direction, and not its size. The other quantities are unchecked. No measured shift was compared for Hg. Measured with Sc alone, in other stacks: −0.05 V for a whole film of its oxide, with fixed charge taken out (Adachi et al., ECS Transactions 11(4), 157, 2007).", "limits": "There is no silicon channel, gate metal or fixed charge, and the layer was put at the interface by hand. The potentials have no explicit long-range electrostatics. PET-MAD's energies favour large dipoles more than r²SCAN's do, so it probably exaggerates differences between layers. The slab's free faces can set its gap. The melt's height is fixed by an assumed volume for each oxide, which the added thickness mostly repeats.", "note": "This is one small glass. Its step scatters from glass to glass by 0.6 to 1.2 V, depending on the layer, so only the mean of many is a prediction. A state's shares are as the DFT code divides it among the atoms, and another division would give other shares.", "zero_of_the_shifts": "The blank only adds HfO₂ to HfO₂, which should shift nothing, yet its vacuum step lies 0.26 ± 0.05 V from that of the stack with no layer, for an unknown cause. So the zero of these shifts is unsure by about that much, and those from the blank were mostly more negative than the measured ones.", "r2SCAN": {"vacuum_step_hafnia_less_silica_eV": 0.836, "slab_gap_eV": 2.364, "highest_filled_state_shares": {"O": 0.95, "Si": 0.0, "Hf": 0.05, "Sc": 0.0, "Hg": 0.0}, "lowest_empty_state_shares": {"O": 0.54, "Si": 0.07, "Hf": 0.01, "Sc": 0.03, "Hg": 0.36}, "threshold_shift_V": -2.839, "largest_force_left_eV_per_angstrom": 0.098, "dopants": {"Hg": {"effective_coordination_number": 2.4, "oxygen_bond_angstrom": 2.056, "share_of_its_oxygens_on_Si": 0.56, "share_of_its_oxygens_on_Hf": 0.44}, "Sc": {"effective_coordination_number": 4.44, "oxygen_bond_angstrom": 2.044, "share_of_its_oxygens_on_Si": 0.75, "share_of_its_oxygens_on_Hf": 0.31}}, "Si_O_Si_bridges": 40, "oxygens_on_one_Si": 15, "O_O_bonds": 0}, "structure_from_the_learned_potentials": {"cell_angstrom": [10.5, 10.5, 30.0], "elements": "O O Si O Si Si Si O O O O Si O O O O O O O Si O Si O Si O Si Si O O Si O Si O O O O O Si O O Si O Si Si O O Si O O O O Si Si O O O Si O Si O O O O O O O O Si O Si Si O Hf O O Hf O Hf O O Hf O Hf O O O O O Hf Hf O O Hf O O O O Hf O O Hf O O O O O O O Hf Hf O O O O Hf O Hf O Hf Hf O O Hf Hf Hf O O Hf O O Hf O Hf O O O O Hf O Hf O O O O O Sc O Hg O O O Hg O Sc Hg O O O Hg O Sc Sc", "tags": "011100011011011010010101011011011011110001000101111110110001100010011101221111111222212112211211212112111122122121222221122211212222211122112121111111111111111111", "positions_angstrom": [[1.367, 3.552, 9.453], [1.214, 5.25, 11.603], [6.893, 4.835, 10.009], [2.06, 2.947, 12.075], [2.68, 0.043, 7.658], [1.785, 3.06, 7.956], [7.221, 2.867, 6.341], [4.312, 9.204, 13.397], [7.419, 7.296, 12.897], [1.906, 1.447, 7.889], [8.678, 9.3, 11.716], [3.825, 7.857, 12.599], [5.672, 4.278, 9.044], [1.512, 2.899, 16.327], [4.814, 6.687, 13.083], [3.459, 10.0, 9.004], [5.825, 2.446, 15.84], [0.466, 3.497, 7.031], [2.461, 7.602, 8.983], [2.247, 1.544, 16.856], [6.526, 1.433, 5.94], [1.109, 6.571, 15.315], [8.234, 2.994, 7.694], [7.566, 10.319, 10.868], [9.153, 5.465, 6.964], [6.328, 6.067, 12.874], [8.588, 2.611, 11.452], [6.089, 9.77, 7.174], [8.429, 1.149, 10.762], [5.585, 10.2, 13.175], [8.081, 5.749, 9.282], [10.393, 8.998, 11.257], [10.075, 3.151, 11.182], [5.876, 3.805, 6.554], [0.048, 3.432, 14.104], [10.396, 7.421, 11.528], [6.294, 5.628, 11.295], [1.062, 3.748, 11.032], [10.291, 7.312, 8.277], [7.688, 7.738, 7.752], [4.943, 3.433, 7.865], [3.848, 3.361, 14.319], [8.811, 6.591, 8.084], [9.366, 3.856, 6.811], [3.839, 0.305, 6.51], [3.959, 8.344, 11.086], [5.399, 0.698, 6.906], [0.762, 9.756, 12.347], [0.252, 6.361, 13.915], [6.642, 5.08, 14.087], [2.463, 5.78, 14.723], [0.927, 6.589, 12.463], [9.375, 2.346, 14.332], [5.242, 8.067, 8.964], [7.549, 3.541, 10.704], [4.91, 9.856, 17.054], [3.756, 8.474, 9.535], [8.5, 3.417, 5.422], [6.584, 8.789, 8.341], [6.149, 10.332, 11.637], [0.653, 5.586, 16.488], [1.533, 9.385, 7.361], [3.312, 3.668, 7.654], [7.314, 9.8, 9.39], [5.12, 1.118, 13.711], [0.505, 9.265, 9.754], [5.182, 1.82, 8.097], [8.113, 8.634, 13.409], [8.357, 2.396, 13.033], [4.551, 2.063, 14.916], [1.046, 8.33, 8.54], [2.289, 7.427, 12.712], [8.436, 9.609, 23.044], [4.938, 0.544, 24.571], [8.4, 5.006, 17.128], [1.321, 0.062, 19.237], [1.397, 9.336, 20.924], [4.966, 5.326, 19.205], [8.492, 9.337, 20.906], [4.952, 9.312, 20.861], [10.153, 2.668, 20.427], [10.183, 5.477, 22.762], [1.431, 4.358, 23.048], [3.186, 0.221, 22.759], [3.184, 5.468, 22.753], [6.937, 9.658, 13.91], [10.186, 0.226, 22.751], [8.542, 4.087, 20.85], [1.478, 5.429, 19.262], [6.685, 6.944, 24.144], [1.433, 0.543, 24.572], [3.395, 1.237, 15.72], [5.085, 10.372, 19.033], [1.431, 2.985, 24.522], [5.501, 5.166, 17.094], [10.191, 6.433, 19.006], [4.93, 2.986, 24.526], [8.38, 5.366, 19.211], [3.183, 2.942, 22.566], [3.177, 4.139, 18.923], [6.618, 2.582, 20.405], [8.432, 5.797, 24.578], [6.762, 9.218, 19.008], [1.408, 4.122, 20.871], [4.89, 6.785, 20.669], [10.232, 9.232, 18.941], [10.184, 8.2, 22.565], [6.684, 8.198, 22.561], [6.693, 7.876, 20.484], [10.185, 6.947, 24.15], [4.934, 5.795, 24.567], [6.704, 6.491, 18.984], [10.186, 2.95, 22.564], [10.336, 3.929, 18.78], [3.185, 6.942, 24.141], [3.184, 8.194, 22.557], [10.186, 1.693, 24.146], [6.686, 0.225, 22.754], [6.685, 1.691, 24.149], [3.147, 2.745, 20.369], [2.786, 1.548, 18.397], [8.436, 0.543, 24.572], [1.434, 9.608, 23.043], [3.185, 1.691, 24.15], [10.18, 7.899, 20.47], [4.89, 4.045, 20.899], [8.434, 8.238, 24.517], [3.198, 7.97, 20.428], [4.934, 8.236, 24.515], [8.436, 2.985, 24.52], [4.934, 4.353, 23.047], [6.685, 5.473, 22.756], [8.435, 4.36, 23.049], [4.774, 1.526, 20.328], [8.396, 1.548, 20.664], [8.438, 6.811, 20.751], [1.437, 8.237, 24.516], [4.936, 9.607, 23.043], [3.159, 6.622, 18.785], [8.479, 0.019, 19.196], [1.437, 5.796, 24.573], [1.472, 1.557, 20.645], [6.68, 2.946, 22.568], [9.986, 0.88, 14.564], [1.284, 0.214, 16.916], [6.961, 4.284, 15.94], [1.366, 8.119, 15.744], [4.054, 5.629, 15.903], [3.118, 9.459, 19.033], [8.638, 10.2, 17.027], [6.731, 1.194, 18.803], [1.46, 1.062, 12.222], [8.589, 2.884, 15.654], [10.056, 3.944, 16.794], [3.236, 8.907, 16.441], [1.49, 6.813, 20.729], [10.138, 1.27, 18.912], [6.665, 3.979, 19.037], [7.027, 0.761, 16.331], [9.304, 8.63, 14.404], [10.173, 9.85, 15.817], [1.93, 3.757, 14.458]]}, "structure_after_r2SCAN": {"cell_angstrom": [10.5, 10.5, 30.0], "elements": "O O Si O Si Si Si O O O O Si O O O O O O O Si O Si O Si O Si Si O O Si O Si O O O O O Si O O Si O Si Si O O Si O O O O Si Si O O O Si O Si O O O O O O O O Si O Si Si O Hf O O Hf O Hf O O Hf O Hf O O O O O Hf Hf O O Hf O O O O Hf O O Hf O O O O O O O Hf Hf O O O O Hf O Hf O Hf Hf O O Hf Hf Hf O O Hf O O Hf O Hf O O O O Hf O Hf O O O O O Sc O Hg O O O Hg O Sc Hg O O O Hg O Sc Sc", "tags": "011100011011011010010101011011011011110001000101111110110001100010011101221111111222212112211211212112111122122121222221122211212222211122112121111111111111111111", "positions_angstrom": [[1.367, 3.552, 9.453], [1.321, 5.265, 11.58], [6.902, 4.822, 10.008], [2.088, 2.921, 12.032], [2.68, 0.043, 7.658], [1.785, 3.06, 7.956], [7.221, 2.867, 6.341], [4.388, 9.244, 13.363], [7.462, 7.313, 12.818], [1.906, 1.447, 7.889], [8.743, 9.304, 11.672], [3.88, 7.894, 12.594], [5.672, 4.278, 9.044], [1.627, 2.863, 16.14], [4.872, 6.719, 13.042], [3.459, 10.0, 9.004], [5.927, 2.498, 15.721], [0.466, 3.497, 7.031], [2.461, 7.602, 8.983], [2.379, 1.521, 16.674], [6.526, 1.433, 5.94], [1.255, 6.545, 15.268], [8.234, 2.994, 7.694], [7.647, 10.333, 10.843], [9.153, 5.465, 6.964], [6.377, 6.08, 12.837], [8.626, 2.616, 11.409], [6.089, 9.77, 7.174], [8.527, 1.152, 10.694], [5.675, 10.219, 13.144], [8.081, 5.749, 9.282], [10.433, 8.977, 11.268], [10.075, 3.246, 11.146], [5.876, 3.805, 6.554], [0.125, 3.455, 13.976], [10.445, 7.396, 11.516], [6.309, 5.638, 11.26], [1.09, 3.761, 11.038], [10.291, 7.312, 8.277], [7.688, 7.738, 7.752], [4.943, 3.433, 7.865], [3.949, 3.399, 14.166], [8.811, 6.591, 8.084], [9.366, 3.856, 6.811], [3.839, 0.305, 6.51], [3.987, 8.387, 11.076], [5.399, 0.698, 6.906], [0.84, 9.709, 12.336], [0.336, 6.323, 13.903], [6.736, 5.073, 14.005], [2.587, 5.791, 14.59], [0.998, 6.59, 12.457], [9.495, 2.326, 14.233], [5.242, 8.067, 8.964], [7.543, 3.507, 10.664], [5.072, 9.874, 16.848], [3.756, 8.474, 9.535], [8.5, 3.417, 5.422], [6.584, 8.789, 8.341], [6.239, 10.345, 11.609], [0.915, 5.526, 16.446], [1.533, 9.385, 7.361], [3.312, 3.668, 7.654], [7.314, 9.8, 9.39], [5.25, 1.174, 13.584], [0.505, 9.265, 9.754], [5.182, 1.82, 8.097], [8.171, 8.618, 13.38], [8.414, 2.364, 12.979], [4.67, 2.12, 14.782], [1.046, 8.33, 8.54], [2.338, 7.47, 12.683], [8.62, 9.523, 22.83], [5.122, 0.459, 24.357], [8.612, 5.038, 16.928], [1.499, 0.011, 19.047], [1.574, 9.259, 20.698], [5.148, 5.282, 19.023], [8.682, 9.259, 20.682], [5.134, 9.248, 20.639], [10.334, 2.598, 20.238], [10.368, 5.391, 22.548], [1.616, 4.272, 22.834], [3.37, 0.135, 22.545], [3.368, 5.383, 22.539], [7.015, 9.651, 13.878], [10.37, 0.14, 22.537], [8.689, 4.002, 20.641], [1.658, 5.385, 19.04], [6.87, 6.859, 23.93], [1.618, 0.457, 24.358], [3.522, 1.247, 15.533], [5.282, 10.32, 18.849], [1.615, 2.9, 24.308], [5.655, 5.23, 16.923], [10.367, 6.402, 18.8], [5.115, 2.901, 24.312], [8.572, 5.322, 19.044], [3.368, 2.857, 22.352], [3.369, 4.101, 18.718], [6.808, 2.546, 20.182], [8.617, 5.711, 24.364], [6.951, 9.16, 18.792], [1.586, 4.051, 20.641], [5.061, 6.729, 20.465], [10.415, 9.186, 18.706], [10.368, 8.114, 22.351], [6.869, 8.112, 22.347], [6.883, 7.82, 20.28], [10.37, 6.861, 23.936], [5.119, 5.71, 24.353], [6.894, 6.434, 18.802], [10.37, 2.864, 22.35], [10.474, 3.888, 18.606], [3.37, 6.856, 23.927], [3.369, 8.109, 22.343], [10.371, 1.608, 23.932], [6.871, 0.14, 22.54], [6.87, 1.606, 23.935], [3.318, 2.693, 20.164], [2.914, 1.54, 18.202], [8.62, 0.458, 24.358], [1.619, 9.523, 22.829], [3.37, 1.606, 23.936], [10.365, 7.846, 20.257], [5.103, 3.973, 20.672], [8.619, 8.153, 24.303], [3.374, 7.916, 20.217], [5.118, 8.151, 24.301], [8.621, 2.899, 24.305], [5.119, 4.268, 22.833], [6.87, 5.387, 22.542], [8.62, 4.275, 22.835], [4.947, 1.477, 20.088], [8.574, 1.476, 20.457], [8.628, 6.741, 20.561], [1.621, 8.151, 24.302], [5.12, 9.522, 22.829], [3.34, 6.593, 18.552], [8.665, -0.032, 19.0], [1.621, 5.71, 24.359], [1.654, 1.486, 20.458], [6.864, 2.861, 22.354], [10.164, 0.873, 14.386], [1.445, 0.179, 16.714], [7.113, 4.295, 15.885], [1.493, 8.098, 15.653], [4.167, 5.634, 15.781], [3.3, 9.427, 18.816], [8.772, 10.217, 16.82], [6.92, 1.147, 18.592], [1.462, 1.052, 12.264], [8.727, 2.817, 15.576], [10.213, 3.9, 16.654], [3.382, 8.88, 16.328], [1.682, 6.747, 20.511], [10.324, 1.23, 18.704], [6.866, 3.911, 18.759], [7.135, 0.804, 16.197], [9.415, 8.606, 14.293], [10.318, 9.83, 15.702], [2.031, 3.779, 14.331]]}, "run_times": ["melt and quench of 2 cells with the learned potential PET-MAD, 64 runs (162 atoms): 2,800 to 8,957 s each on 4 vCPUs (AMD EPYC, Intel Xeon).", "r²SCAN relaxation, 122 runs (162 atoms): 133 to 1,452 s each on 16 vCPUs (AMD EPYC, Intel Xeon).", "HSE06 single point, 2 runs (162 atoms): 422 to 810 s each on 16 vCPUs (AMD EPYC, Intel Xeon)."]}